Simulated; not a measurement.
{"formula": "Ti3Ga", "space_group": "P6_3/mmc", "property": "relaxed structure and formation energy", "method": {"name": "r²SCAN", "program": "dft", "known_error": "On alloys and other crystals with few anions or none in our tests, it missed measured formation enthalpies by 0.05 eV per atom and volumes by 1.5% on average."}, "notes": ["A learned potential took the relaxation's first steps, and DFT finished it. No distortion of lower symmetry was looked for, except any that an order of spins or orbitals brings, so the crystal may be unstable against one.", "The hull is built from a list of measured and predicted phases of these elements, in the same method. Most of those were relaxed by a learned potential and then loosely by DFT, which in a few left the potential's cell as it was.", "In our tests the cohesive energies of 22 transition metals missed by 0.4 eV per atom on average, and a compound carries its elements' errors in proportion.", "The states at the Fermi level are averaged over about 0.1 eV.", "The formation energy is relative to ω-Ti (lower in r²SCAN than its usual form) and α-Ga."], "structure": {"cell": {"a": 5.684, "c": 4.62}, "sites": [["Ti", "6h", 0.8294, 0.6588, 0.25], ["Ga", "2c", "1/3", "2/3", 0.25]], "relaxed_in": "r²SCAN", "before_relaxation": {"source": "a measured one from the Crystallography Open Database", "space_group": "P6_3/mmc", "cell": {"a": 5.742, "c": 4.635}, "sites": [["Ti", "6h", 0.833, 0.666, 0.25], ["Ga", "2c", "1/3", "2/3", 0.25]]}}, "values": {"formation_energy_eV_per_atom": -0.346, "energy_above_hull_meV_per_atom": 0, "cohesive_energy_eV_per_atom": 4.57, "band_gap_eV": 0.0, "states_at_fermi_level_per_eV_per_atom": 0.6, "unenhanced_sommerfeld_coefficient_mJ_per_K2_per_mol_of_atoms": 1.42, "density_g_per_cm3": 5.48, "volume_Å3_per_atom": 16.16, "magnetic_order": "none", "dimensions_of_bonding": 3, "is_polar": false, "nearest_neighbours_Å": {"Ti–Ti": 2.77, "Ti–Ga": 2.81}, "neighbours": {"Ti": "8 Ti (2 at 2.77, 4 at 2.86 and 2 at 2.91 Å) and 4 Ga (2 at 2.81 and 2 at 2.84 Å) [anticuboctahedron]", "Ga": "12 Ti (6 at 2.81 and 6 at 2.84 Å) [anticuboctahedron]"}, "lowest_mixture_of_other_formulas": [{"formula": "Ti2Ga", "space_group": "P6_3/mmc", "share_of_atoms": 0.75, "formation_energy_eV_per_atom": -0.46, "structure_is_from": "the Materials Project"}, {"formula": "Ti", "share_of_atoms": 0.25}], "energy_above_that_mixture_meV_per_atom": -1}, "measured": ["Measured at an unlisted temperature: a = 5.742 Å and c = 4.635 Å (Izvestiya Akademii Nauk SSSR, Metally, page 195, 1978; COD 1523233). The relaxed volume is 2.3% smaller. In the measured cell, the relaxed fractional coordinates put every atom within 0.04 Å of its measured place.", "The measured Debye temperature is 430 K, from the low-temperature heat capacity, on a polycrystal (Collings et al., Technical Report AFML-TR-72-171, 1972).", "Measured: volume 16.54 Å³/atom (diffraction)."], "notes_on_the_results": {"notes": ["Another structure of this formula, one from the Materials Project in space group I4/mmm, lies 12 meV per atom above the crystal.", "The relaxed crystal is itself among the listed phases, one from the Materials Project, and the Materials Project or the COD lists a sample in its space group.", "No lower state came from starting with parallel spins."]}, "run_times": {"relaxation_and_ground_state": ["r²SCAN single point, 5 runs (8 atoms): from 3 s (288 k-points, light settings) to 24 s (288 k-points, spin-polarised, light settings) on 4 vCPUs (AMD EPYC), summing to 52 s.", "r²SCAN relaxation (8 atoms, 392 k-points, 4 steps): 30 s on 4 vCPUs (Intel Xeon).", "r²SCAN single point with band energies (8 atoms, 441 k-points, bands at 152 k-points): 19 s on 4 vCPUs (AMD EPYC).", "Together these used 6.7 vCPU-minutes."]}}